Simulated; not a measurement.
{"material": "amorphous Sn₅₄In₄₆ oxide", "family": "amorphous oxide semiconductors", "design": {"base": "In", "second": "Sn", "second_percent": 54, "third": null, "third_percent": 0, "fourth": null, "fourth_percent": 0}, "nominal_atomic_percent": {"In": 16.61, "O": 63.9, "Sn": 19.49}, "method": "One cell of this glass, which learned potentials quenched from the melt and DFT then relaxed. One cell's values scatter about the glass's. Springs kept the hot anions from pairing. So fast a quench leaves more disorder than a real glass has, and the composition may really crystallise or unmix. VASP then calculated the cells in r²SCAN+rVV10 at one k-point, without spin. A learned potential proposes how the ions follow a strain or a field, and directions in which it slides are pinned. That can leave one cell's modulus a fifth too high. The moduli are Voigt's averages, an upper bound. Neighbours are counted within 1.32 times the cation's usual distance to its three nearest anions, and their means are over the cations. The mean bond length averages each kind of bond's median. The formation energy is from the elements' crystals and molecules, with no correction. The electrons' responses are plain r²SCAN's. The spectrum is of independent electrons on a finer mesh, with the empty bands raised by HSE06's shift. Tauc's line is fitted where α is 30,000 to 200,000 per cm, and no gap is given where it ends well below the cells' lowest transitions. The index is at 633 nm, from ε∞ in a finite field, with that spectrum's dispersion.", "check_against_measurements": {"summary": "Against measurements on dense films and bulk glasses of oxides and oxynitrides, this method's mean error, and its root-mean-square error in a change, were: density 1% low and 5% (45 cases); Young's modulus 18% low and 21% (29 cases); index 1% high and 3% (34 cases); dielectric constant κ 3% low and 37% (76 cases); Tauc gap 13% low and 23% (31 cases, and 1 with no value). Over amorphous materials of all sorts, they were 1% high and 2% for 50 bond lengths, and 1% high and 13% for 53 coordination numbers. No formation energy or thermal conductivity was compared.", "properties": {"density": {"bar": "met", "least_change_taken_as_resolved": "12%"}, "Young's modulus": {"bar": "missed, with an error in a change of 21% (23% among films), against a bar of 11% and 64% for predicting no change", "least_change_taken_as_resolved": "26%"}, "refractive index": {"bar": "missed, with an error in a change of 4.1% among films, against a bar of 3.5% and 19% for predicting no change", "least_change_taken_as_resolved": "7%"}, "dielectric constant κ": {"bar": "missed, with an error in a change of 37% (45% among films), against a bar of 15% and 90% for predicting no change", "least_change_taken_as_resolved": "57%"}, "mean bond length": {"bar": "missed, with an error in a change of 2.7% among films, against a bar of 2% and 22% for predicting no change", "least_change_taken_as_resolved": "4%"}, "mean coordination number": {"bar": "missed, with an error in a change of 13% (15% among films), against a bar of 10% and 69% for predicting no change", "least_change_taken_as_resolved": "17%"}}}, "atoms_in_the_cell": {"In": 16, "O": 62, "Sn": 19}, "density_g_per_cm3": 6.62, "youngs_modulus_gpa": 119.683, "mean_coordination": 5.886, "mean_bond_length_angstrom": 2.118, "formation_energy_ev_per_atom": -1.768, "bulk_modulus_gpa": 98.951, "shear_modulus_gpa": 46.088, "failures": [], "structure_from_the_learned_potential": {"cubic_cell_side_angstrom": 10.856, "positions_angstrom": {"In": [[3.712, 3.139, 9.979], [5.556, 10.855, 1.05], [2.764, 8.606, 1.362], [0.268, 6.28, 3.492], [3.055, 4.349, 5.58], [3.08, 6.612, 8.796], [9.149, 5.744, 0.65], [9.541, 3.417, 3.269], [8.673, 8.571, 2.09], [7.018, 0.657, 8.517], [9.103, 4.604, 8.622], [8.906, 0.742, 0.452], [0.528, 8.016, 9.575], [3.464, 10.235, 8.113], [0.425, 0.378, 2.738], [3.371, 5.803, 1.799]], "O": [[1.118, 6.282, 8.343], [4.711, 5.554, 9.558], [9.513, 7.163, 9.762], [4.877, 3.282, 6.279], [0.223, 4.428, 2.173], [6.903, 10.356, 10.345], [5.584, 3.136, 9.111], [5.982, 0.554, 4.777], [10.031, 2.962, 7.653], [9.399, 9.604, 0.226], [1.943, 2.914, 6.756], [3.336, 0.308, 6.177], [9.956, 7.049, 1.969], [5.428, 3.063, 3.353], [4.774, 7.385, 1.251], [10.771, 2.004, 4.56], [2.723, 2.812, 4.138], [3.847, 8.913, 3.149], [9.528, 5.958, 7.069], [7.044, 4.353, 4.827], [0.247, 1.403, 10.142], [7.5, 5.072, 10.165], [4.288, 0.563, 2.712], [4.597, 5.845, 3.58], [1.52, 5.738, 5.195], [6.756, 9.362, 2.784], [8.836, 10.676, 5.456], [2.836, 1.283, 9.09], [8.529, 9.901, 8.175], [8.21, 2.079, 4.354], [9.398, 10.317, 2.918], [4.996, 2.161, 0.623], [7.53, 1.831, 6.866], [5.606, 4.864, 1.108], [1.989, 1.679, 1.36], [7.542, 7.504, 0.638], [1.718, 3.61, 9.712], [7.929, 2.059, 10.006], [5.218, 8.809, 5.215], [10.382, 7.811, 5.05], [2.986, 3.93, 1.17], [3.772, 10.161, 0.165], [0.358, 0.76, 6.922], [10.072, 4.235, 10.438], [1.956, 7.02, 2.539], [7.168, 6.696, 3.536], [6.53, 7.688, 9.022], [9.494, 5.186, 4.431], [3.564, 5.14, 7.393], [7.751, 7.974, 6.213], [2.254, 7.241, 10.644], [0.118, 8.537, 7.475], [7.464, 4.552, 7.369], [3.853, 8.204, 7.723], [1.119, 9.913, 1.254], [5.893, 6.324, 6.456], [1.704, 9.734, 9.238], [1.908, 10.835, 4.094], [5.567, 10.229, 7.743], [7.957, 4.093, 1.858], [10.162, 1.926, 1.719], [7.28, 1.017, 1.843]], "Sn": [[1.729, 1.435, 5.442], [0.941, 2.221, 8.362], [5.812, 8.256, 7.102], [6.005, 6.526, 10.696], [0.656, 3.207, 0.618], [9.454, 1.662, 6.152], [4.091, 10.412, 4.467], [7.666, 0.184, 3.674], [9.396, 9.078, 6.444], [5.503, 4.674, 7.68], [1.937, 0.23, 10.69], [6.713, 3.326, 0.133], [0.434, 6.717, 6.547], [5.462, 7.782, 3.444], [6.361, 4.841, 3.024], [8.126, 8.711, 9.79], [6.336, 2.493, 5.253], [3.731, 2.437, 2.397], [7.961, 5.907, 5.745]]}}, "structure_relaxed_by_dft": {"cubic_cell_side_angstrom": 10.845, "positions_angstrom": {"In": [[3.717, 3.145, 9.955], [5.555, 10.839, 1.054], [2.757, 8.604, 1.362], [0.278, 6.281, 3.496], [3.065, 4.354, 5.569], [3.071, 6.587, 8.79], [9.138, 5.724, 0.666], [9.54, 3.417, 3.271], [8.654, 8.547, 2.103], [6.99, 0.665, 8.516], [9.121, 4.664, 8.612], [8.932, 0.739, 0.445], [0.514, 8.01, 9.58], [3.464, 10.223, 8.106], [0.43, 0.372, 2.733], [3.358, 5.803, 1.77]], "O": [[1.099, 6.271, 8.342], [4.705, 5.524, 9.561], [9.488, 7.131, 9.74], [4.876, 3.27, 6.273], [0.234, 4.435, 2.172], [6.88, 10.324, 10.331], [5.599, 3.111, 9.094], [5.976, 0.549, 4.764], [10.019, 2.993, 7.641], [9.393, 9.574, 0.224], [1.942, 2.922, 6.745], [3.33, 0.311, 6.174], [9.948, 7.036, 1.973], [5.42, 3.06, 3.346], [4.782, 7.385, 1.25], [10.758, 2.011, 4.569], [2.724, 2.8, 4.134], [3.832, 8.913, 3.143], [9.53, 5.982, 7.037], [7.038, 4.349, 4.82], [0.238, 1.398, 10.124], [7.494, 5.058, 10.156], [4.284, 0.563, 2.709], [4.581, 5.832, 3.576], [1.535, 5.75, 5.196], [6.739, 9.354, 2.785], [8.84, 10.674, 5.448], [2.835, 1.289, 9.077], [8.508, 9.89, 8.167], [8.201, 2.081, 4.343], [9.395, 10.296, 2.915], [4.999, 2.151, 0.615], [7.52, 1.827, 6.864], [5.598, 4.854, 1.108], [1.992, 1.672, 1.352], [7.535, 7.488, 0.643], [1.716, 3.618, 9.701], [7.932, 2.041, 9.997], [5.195, 8.793, 5.214], [10.374, 7.831, 5.033], [2.976, 3.924, 1.162], [3.764, 10.151, 0.168], [0.348, 0.761, 6.928], [10.065, 4.225, 10.434], [1.965, 7.023, 2.558], [7.156, 6.696, 3.526], [6.51, 7.67, 9.009], [9.482, 5.188, 4.421], [3.555, 5.1, 7.411], [7.732, 7.97, 6.199], [2.254, 7.217, 10.645], [0.115, 8.546, 7.477], [7.476, 4.561, 7.363], [3.837, 8.186, 7.719], [1.102, 9.9, 1.237], [5.868, 6.307, 6.442], [1.701, 9.718, 9.222], [1.902, 10.811, 4.095], [5.558, 10.215, 7.728], [7.952, 4.084, 1.855], [10.161, 1.93, 1.728], [7.291, 1.015, 1.832]], "Sn": [[1.725, 1.434, 5.439], [0.935, 2.236, 8.352], [5.793, 8.238, 7.092], [6.001, 6.51, 10.685], [0.668, 3.21, 0.625], [9.439, 1.672, 6.154], [4.086, 10.405, 4.463], [7.666, 0.186, 3.663], [9.38, 9.072, 6.443], [5.511, 4.659, 7.67], [1.933, 0.23, 10.668], [6.723, 3.309, 0.137], [0.45, 6.738, 6.538], [5.439, 7.77, 3.444], [6.351, 4.839, 3.021], [8.107, 8.695, 9.781], [6.332, 2.488, 5.241], [3.729, 2.433, 2.387], [7.951, 5.907, 5.733]]}}, "run_times": ["melt and quench on the learned potential PET-MAD-S 1.6, 6 runs (97 atoms): 2,220 to 4,503 s each on 16 vCPUs (AMD EPYC, Intel Xeon).", "r²SCAN+rVV10 relaxation in VASP, 6 runs (97 atoms): 365 to 1,951 s each on 16 vCPUs (AMD EPYC, Intel Xeon).", "r²SCAN response to a field in VASP, 4 runs (97 atoms): 1,283 to 1,839 s each on 16 vCPUs (AMD EPYC, Intel Xeon).", "r²SCAN+rVV10 force constants in VASP, 4 runs (97 atoms): 717 to 1,013 s each on 16 vCPUs (AMD EPYC, Intel Xeon).", "r²SCAN+rVV10 elastic constants in VASP, 6 runs (97 atoms): 1,160 to 1,948 s each on 16 vCPUs (AMD EPYC, Intel Xeon).", "HSE06 levels in VASP, 4 runs (97 atoms): 204 to 294 s each on 16 vCPUs (Intel Xeon).", "r²SCAN optical spectrum in VASP, 4 runs (97 atoms): 1,239 to 1,993 s each on 16 vCPUs (AMD EPYC, Intel Xeon)."]}